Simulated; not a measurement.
{"material": "amorphous Al₀.₅Sc₀.₅O₁.₀₉N₀.₂₇ on GaN", "family": "amorphous insulators on GaN and silicon carbide", "design": {"channel": "GaN", "host": "Al", "guest": "Sc", "share": 0.5, "nitrogen": 0.2}, "what": "one periodic stack of amorphous Al₀.₅Sc₀.₅O₁.₀₉N₀.₂₇ and GaN(0001), with two interfaces", "formula": "Al26Ga120Sc26H18N136O63", "method": "Quenched from the melt with the learned potential PET-MAD, and partly relaxed in r²SCAN with the channel's inner planes held. The barriers use this stack's line-up, HSE06 edges for the channel, and dielectric-dependent PBE0 edges for the vibrating glass. The channel is two mirrored halves, whose backs are capped with hydrogen and face each other across a gap.", "check_against_measurements": {"summary": "Barriers for holes were compared with 18 photoemission values from three groups, mostly of simple oxides on GaN. A change of insulator within one group's values was 0.63 eV off, against 1.03 eV for predicting no change, but among the metal oxides alone it was hardly better than predicting no change. Barriers for electrons failed the same check (1.6 eV off, no better than no change), and oxynitrides, the interface's own dipole and the other properties are unchecked.", "properties": {"barrier for holes": {"bar": "missed, with an error in a change of 0.63 eV, where 0.5 was allowed and predicting no change gives 1.03", "least_change_taken_as_resolved": "0.65 eV"}}, "failed": {"barrier for electrons": "an error in a change of 1.63 eV, against a bar of 0.50 and 1.60 for predicting no change"}}, "known_limit": "Against 12 measured cases on GaN and SiC, ten of this method's conduction edges were within about 0.8 eV, as often high as low. MgO's was about 3 eV too low, and that of an oxide of Al and Ti 1.5 eV too high. So a change in the barrier for electrons between insulators was no better than predicting none.", "caveats": ["By our own rule, a cell is partly crystallised if its cations' strongest Bragg peak is over half a perfect crystal's. Glassy ones have 0.15 to 0.4 of it, and some lie between.", "The hybrid's gaps of these glasses can miss those of real films by about 2 eV either way. Silica's is 9.9 eV against a measured 8.9 (Afanas'ev and Stesmans, 2000), and MgO's barriers on GaN are 2.3 eV for holes and 0.1 for electrons, against a measured 1.2 and 2.8 (Supardan and colleagues, 2019)."], "against_photoemission": "This very pair wasn't compared. In the check's Al₂O₃ on GaN, the insulator's conduction edge over the channel's valence edge is 0.13 eV above the median of 3 series of measurements (whose values span 0.8 eV), and the barrier for holes is within 0.1 eV of the median of 2 series of measurements (whose values span 0.8 eV). In the check's Al₀.₆₄Ti₀.₃₆O₁.₆₈ on GaN, the insulator's conduction edge over the channel's valence edge is 1.55 eV above one group's measured value, and the barrier for holes is 0.66 eV above one group's measured value. Nitrogen moves the valence edge, and this design may miss by another amount.", "quench_ps": 13.8, "partly_crystallised": false, "strongest_bragg_peak_of_the_cations": 0.358, "barriers_ev": {"electrons": 1.82, "holes": 0.067}, "r2scan_gap_at_one_k_point_ev": 1.719, "largest_force_left_ev_angstrom": 0.123, "structure_from_learned_potential": {"lattice_angstrom": [[9.567, 5.524, 0.0], [-9.567, 5.524, 0.0], [0.0, 0.0, 45.823]], "sites_fractional": [["Ga", 0.9978, 0.499, 0.6123], ["Ga", 0.1659, 0.8349, 0.6104], ["Ga", 0.0021, 0.0009, 0.6151], ["Ga", 0.1703, 0.3332, 0.6129], ["Ga", 0.3333, 0.6705, 0.6094], ["Ga", 0.3335, 0.1691, 0.6127], ["Ga", 0.4987, 0.4979, 0.612], ["Ga", 0.6663, 0.8336, 0.6117], ["Ga", 0.5042, 0.0092, 0.6106], ["Ga", 0.6675, 0.3394, 0.6116], ["Ga", 0.8379, 0.6734, 0.6114], ["Ga", 0.8342, 0.1664, 0.612], ["N", 0.1641, 0.6658, 0.5981], ["N", 0.3341, 0.0028, 0.5985], ["N", 0.1673, 0.1667, 0.5984], ["N", 0.3331, 0.5021, 0.5981], ["N", 0.5014, 0.8392, 0.5977], ["N", 0.4976, 0.3343, 0.5973], ["N", 0.6662, 0.6663, 0.5993], ["N", 0.8338, 0.9986, 0.5985], ["N", 0.6721, 0.1732, 0.5975], ["N", 0.8363, 0.5057, 0.5977], ["N", 0.0016, 0.8372, 0.5975], ["N", 0.0028, 0.3342, 0.5995], ["Ga", 0.1656, 0.6661, 0.5552], ["Ga", 0.3335, 0.0011, 0.5554], ["Ga", 0.1665, 0.166, 0.556], ["Ga", 0.333, 0.4993, 0.5554], ["Ga", 0.5009, 0.8347, 0.5551], ["Ga", 0.4994, 0.3332, 0.5553], ["Ga", 0.6665, 0.6663, 0.5558], ["Ga", 0.8342, 0.9998, 0.556], ["Ga", 0.668, 0.168, 0.5552], ["Ga", 0.8336, 0.5006, 0.5554], ["Ga", 0.9999, 0.8344, 0.5554], ["Ga", 0.0007, 0.3334, 0.556], ["N", 0.0, 0.5, 0.5417], ["N", 0.1667, 0.8333, 0.5417], ["N", 0.0, 0.0, 0.5417], ["N", 0.1667, 0.3333, 0.5417], ["N", 0.3333, 0.6667, 0.5417], ["N", 0.3333, 0.1667, 0.5417], ["N", 0.5, 0.5, 0.5417], ["N", 0.6667, 0.8333, 0.5417], ["N", 0.5, 0.0, 0.5417], ["N", 0.6667, 0.3333, 0.5417], ["N", 0.8333, 0.6667, 0.5417], ["N", 0.8333, 0.1667, 0.5417], ["Ga", 0.0, 0.5, 0.4989], ["Ga", 0.1667, 0.8333, 0.4989], ["Ga", 0.0, 0.0, 0.4989], ["Ga", 0.1667, 0.3333, 0.4989], ["Ga", 0.3333, 0.6667, 0.4989], ["Ga", 0.3333, 0.1667, 0.4989], ["Ga", 0.5, 0.5, 0.4989], ["Ga", 0.6667, 0.8333, 0.4989], ["Ga", 0.5, 0.0, 0.4989], ["Ga", 0.6667, 0.3333, 0.4989], ["Ga", 0.8333, 0.6667, 0.4989], ["Ga", 0.8333, 0.1667, 0.4989], ["N", 0.1667, 0.6667, 0.485], ["N", 0.3333, 1.0, 0.485], ["N", 0.1667, 0.1667, 0.485], ["N", 0.3333, 0.5, 0.485], ["N", 0.5, 0.8333, 0.485], ["N", 0.5, 0.3333, 0.485], ["N", 0.6667, 0.6667, 0.485], ["N", 0.8333, 1.0, 0.485], ["N", 0.6667, 0.1667, 0.485], ["N", 0.8333, 0.5, 0.485], ["N", 0.0, 0.8333, 0.485], ["N", 1.0, 0.3333, 0.485], ["Ga", 0.1667, 0.6667, 0.4423], ["Ga", 0.3333, 1.0, 0.4423], ["Ga", 0.1667, 0.1667, 0.4423], ["Ga", 0.3333, 0.5, 0.4423], ["Ga", 0.5, 0.8333, 0.4423], ["Ga", 0.5, 0.3333, 0.4423], ["Ga", 0.6667, 0.6667, 0.4423], ["Ga", 0.8333, 1.0, 0.4423], ["Ga", 0.6667, 0.1667, 0.4423], ["Ga", 0.8333, 0.5, 0.4423], ["Ga", 0.0, 0.8333, 0.4423], ["Ga", 1.0, 0.3333, 0.4423], ["N", 0.0, 0.5, 0.4283], ["N", 0.1667, 0.8333, 0.4283], ["N", 0.0, 0.0, 0.4283], ["N", 0.1667, 0.3333, 0.4283], ["N", 0.3333, 0.6667, 0.4283], ["N", 0.3333, 0.1667, 0.4283], ["N", 0.5, 0.5, 0.4283], ["N", 0.6667, 0.8333, 0.4283], ["N", 0.5, 0.0, 0.4283], ["N", 0.6667, 0.3333, 0.4283], ["N", 0.8333, 0.6667, 0.4283], ["N", 0.8333, 0.1667, 0.4283], ["Ga", 0.0, 0.5, 0.3856], ["Ga", 0.1667, 0.8333, 0.3856], ["Ga", 0.0, 0.0, 0.3856], ["Ga", 0.1667, 0.3333, 0.3856], ["Ga", 0.3333, 0.6667, 0.3856], ["Ga", 0.3333, 0.1667, 0.3856], ["Ga", 0.5, 0.5, 0.3856], ["Ga", 0.6667, 0.8333, 0.3856], ["Ga", 0.5, 0.0, 0.3856], ["Ga", 0.6667, 0.3333, 0.3856], ["Ga", 0.8333, 0.6667, 0.3856], ["Ga", 0.8333, 0.1667, 0.3856], ["N", 0.1667, 0.6667, 0.3716], ["N", 0.3333, 1.0, 0.3716], ["N", 0.1667, 0.1667, 0.3716], ["N", 0.3333, 0.5, 0.3716], ["N", 0.5, 0.8333, 0.3716], ["N", 0.5, 0.3333, 0.3716], ["N", 0.6667, 0.6667, 0.3716], ["N", 0.8333, 1.0, 0.3716], ["N", 0.6667, 0.1667, 0.3716], ["N", 0.8333, 0.5, 0.3716], ["N", 0.0, 0.8333, 0.3716], ["N", 1.0, 0.3333, 0.3716], ["H", 0.3333, 1.0, 0.3494], ["H", 0.1667, 0.1667, 0.3494], ["H", 0.3333, 0.5, 0.3494], ["H", 0.5, 0.8333, 0.3494], ["H", 0.6667, 0.6667, 0.3494], ["H", 0.6667, 0.1667, 0.3494], ["H", 0.8333, 0.5, 0.3494], ["H", 0.0, 0.8333, 0.3494], ["H", 1.0, 0.3333, 0.3494], ["Ga", 0.9972, 0.4956, 0.9966], ["Ga", 0.1632, 0.8274, 0.9968], ["Ga", 0.9998, 0.9964, 0.0005], ["Ga", 0.1634, 0.3335, 0.0023], ["Ga", 0.3267, 0.6607, 0.004], ["Ga", 0.3266, 0.1633, 0.0005], ["Ga", 0.4951, 0.4937, 0.9986], ["Ga", 0.6674, 0.8324, 0.0024], ["Ga", 0.4967, 0.0006, 0.0035], ["Ga", 0.6628, 0.329, 0.9991], ["Ga", 0.831, 0.6645, 0.9988], ["Ga", 0.8339, 0.1653, 0.9981], ["N", 0.1598, 0.6622, 0.0142], ["N", 0.3267, 0.9961, 0.0145], ["N", 0.1621, 0.1655, 0.0145], ["N", 0.3334, 0.4963, 0.0151], ["N", 0.4977, 0.8313, 0.0143], ["N", 0.4976, 0.3296, 0.0138], ["N", 0.6624, 0.6609, 0.013], ["N", 0.8345, 0.0002, 0.0139], ["N", 0.6686, 0.1663, 0.0138], ["N", 0.8303, 0.4966, 0.012], ["N", 0.996, 0.829, 0.0137], ["N", 0.9965, 0.3321, 0.014], ["Ga", 0.1643, 0.6664, 0.0564], ["Ga", 0.3311, 0.9989, 0.0568], ["Ga", 0.1662, 0.1663, 0.0571], ["Ga", 0.334, 0.4991, 0.0574], ["Ga", 0.4999, 0.8332, 0.0574], ["Ga", 0.5001, 0.3329, 0.0564], ["Ga", 0.6664, 0.665, 0.0563], ["Ga", 0.8345, 0.0013, 0.0566], ["Ga", 0.6682, 0.1677, 0.0566], ["Ga", 0.8336, 0.4997, 0.0556], ["Ga", 0.9998, 0.8325, 0.0562], ["Ga", 0.9992, 0.3338, 0.0564], ["N", 0.0, 0.5, 0.0706], ["N", 0.1667, 0.8333, 0.0706], ["N", 0.0, 0.0, 0.0706], ["N", 0.1667, 0.3333, 0.0706], ["N", 0.3333, 0.6667, 0.0706], ["N", 0.3333, 0.1667, 0.0706], ["N", 0.5, 0.5, 0.0706], ["N", 0.6667, 0.8333, 0.0706], ["N", 0.5, 0.0, 0.0706], ["N", 0.6667, 0.3333, 0.0706], ["N", 0.8333, 0.6667, 0.0706], ["N", 0.8333, 0.1667, 0.0706], ["Ga", 0.0, 0.5, 0.1134], ["Ga", 0.1667, 0.8333, 0.1134], ["Ga", 0.0, 0.0, 0.1134], ["Ga", 0.1667, 0.3333, 0.1134], ["Ga", 0.3333, 0.6667, 0.1134], ["Ga", 0.3333, 0.1667, 0.1134], ["Ga", 0.5, 0.5, 0.1134], ["Ga", 0.6667, 0.8333, 0.1134], ["Ga", 0.5, 0.0, 0.1134], ["Ga", 0.6667, 0.3333, 0.1134], ["Ga", 0.8333, 0.6667, 0.1134], ["Ga", 0.8333, 0.1667, 0.1134], ["N", 0.1667, 0.6667, 0.1273], ["N", 0.3333, 1.0, 0.1273], ["N", 0.1667, 0.1667, 0.1273], ["N", 0.3333, 0.5, 0.1273], ["N", 0.5, 0.8333, 0.1273], ["N", 0.5, 0.3333, 0.1273], ["N", 0.6667, 0.6667, 0.1273], ["N", 0.8333, 1.0, 0.1273], ["N", 0.6667, 0.1667, 0.1273], ["N", 0.8333, 0.5, 0.1273], ["N", 0.0, 0.8333, 0.1273], ["N", 1.0, 0.3333, 0.1273], ["Ga", 0.1667, 0.6667, 0.17], ["Ga", 0.3333, 1.0, 0.17], ["Ga", 0.1667, 0.1667, 0.17], ["Ga", 0.3333, 0.5, 0.17], ["Ga", 0.5, 0.8333, 0.17], ["Ga", 0.5, 0.3333, 0.17], ["Ga", 0.6667, 0.6667, 0.17], ["Ga", 0.8333, 1.0, 0.17], ["Ga", 0.6667, 0.1667, 0.17], ["Ga", 0.8333, 0.5, 0.17], ["Ga", 0.0, 0.8333, 0.17], ["Ga", 1.0, 0.3333, 0.17], ["N", 0.0, 0.5, 0.184], ["N", 0.1667, 0.8333, 0.184], ["N", 0.0, 0.0, 0.184], ["N", 0.1667, 0.3333, 0.184], ["N", 0.3333, 0.6667, 0.184], ["N", 0.3333, 0.1667, 0.184], ["N", 0.5, 0.5, 0.184], ["N", 0.6667, 0.8333, 0.184], ["N", 0.5, 0.0, 0.184], ["N", 0.6667, 0.3333, 0.184], ["N", 0.8333, 0.6667, 0.184], ["N", 0.8333, 0.1667, 0.184], ["Ga", 0.0, 0.5, 0.2267], ["Ga", 0.1667, 0.8333, 0.2267], ["Ga", 0.0, 0.0, 0.2267], ["Ga", 0.1667, 0.3333, 0.2267], ["Ga", 0.3333, 0.6667, 0.2267], ["Ga", 0.3333, 0.1667, 0.2267], ["Ga", 0.5, 0.5, 0.2267], ["Ga", 0.6667, 0.8333, 0.2267], ["Ga", 0.5, 0.0, 0.2267], ["Ga", 0.6667, 0.3333, 0.2267], ["Ga", 0.8333, 0.6667, 0.2267], ["Ga", 0.8333, 0.1667, 0.2267], ["N", 0.1667, 0.6667, 0.2407], ["N", 0.3333, 1.0, 0.2407], ["N", 0.1667, 0.1667, 0.2407], ["N", 0.3333, 0.5, 0.2407], ["N", 0.5, 0.8333, 0.2407], ["N", 0.5, 0.3333, 0.2407], ["N", 0.6667, 0.6667, 0.2407], ["N", 0.8333, 1.0, 0.2407], ["N", 0.6667, 0.1667, 0.2407], ["N", 0.8333, 0.5, 0.2407], ["N", 0.0, 0.8333, 0.2407], ["N", 1.0, 0.3333, 0.2407], ["H", 0.3333, 1.0, 0.2629], ["H", 0.1667, 0.1667, 0.2629], ["H", 0.3333, 0.5, 0.2629], ["H", 0.5, 0.8333, 0.2629], ["H", 0.6667, 0.6667, 0.2629], ["H", 0.6667, 0.1667, 0.2629], ["H", 0.8333, 0.5, 0.2629], ["H", 0.0, 0.8333, 0.2629], ["H", 1.0, 0.3333, 0.2629], ["O", 0.332, 0.3109, 0.7072], ["O", 0.3745, 0.4746, 0.7754], ["O", 0.4642, 0.6557, 0.703], ["O", 0.3265, 0.6527, 0.9633], ["Al", 0.4742, 0.1466, 0.9488], ["O", 0.9706, 0.7974, 0.8326], ["O", 0.159, 0.628, 0.7583], ["O", 0.4382, 0.1055, 0.9127], ["N", 0.6077, 0.4182, 0.7532], ["O", 0.4533, 0.3803, 0.8327], ["O", 0.7008, 0.1484, 0.8921], ["Sc", 0.4881, 0.6188, 0.8102], ["Al", 0.6225, 0.9263, 0.7916], ["O", 0.652, 0.6798, 0.9135], ["Al", 0.9775, 0.4081, 0.8389], ["N", 0.7603, 0.73, 0.7356], ["Al", 0.1497, 0.3791, 0.8913], ["Sc", 0.6578, 0.9944, 0.6706], ["O", 0.9762, 0.7288, 0.895], ["Al", 0.3124, 0.3217, 0.9437], ["O", 0.6434, 0.5704, 0.8002], ["Al", 0.8165, 0.508, 0.6634], ["Sc", 0.914, 0.214, 0.7369], ["O", 0.486, 0.8198, 0.9063], ["Al", 0.1637, 0.9872, 0.9432], ["O", 0.8581, 0.5138, 0.7018], ["O", 0.2431, 0.0892, 0.847], ["O", 0.9953, 0.3233, 0.7002], ["N", 0.7926, 0.4616, 0.9093], ["O", 0.2015, 0.8554, 0.7995], ["O", 0.0054, 0.9485, 0.7791], ["O", 0.4623, 0.4999, 0.6528], ["O", 0.5059, 0.3843, 0.8941], ["O", 0.0643, 0.2563, 0.7639], ["N", 0.1426, 0.8231, 0.9563], ["N", 0.0323, 0.8217, 0.7092], ["O", 0.6607, 0.8132, 0.8112], ["Al", 0.179, 0.5164, 0.9454], ["Sc", 0.4898, 0.9969, 0.8879], ["Sc", 0.7928, 0.8136, 0.8405], ["Sc", 0.9817, 0.0988, 0.7993], ["Sc", 0.0037, 0.1578, 0.6747], ["N", 0.0111, 0.9932, 0.6556], ["O", 0.6228, 0.9701, 0.7135], ["Al", 0.5303, 0.4934, 0.864], ["N", 0.6619, 0.3617, 0.6516], ["O", 0.1644, 0.0003, 0.9046], ["O", 0.6248, 0.8133, 0.6525], ["O", 0.1817, 0.3125, 0.6534], ["Sc", 0.8073, 0.8339, 0.9364], ["Sc", 0.1148, 0.8759, 0.8693], ["O", 0.4739, 0.4589, 0.958], ["O", 0.636, 0.3017, 0.9576], ["O", 0.9194, 0.0556, 0.7136], ["O", 0.7902, 0.0691, 0.7799], ["Sc", 0.3558, 0.9878, 0.8316], ["Al", 0.0201, 0.8434, 0.6684], ["Al", 0.7247, 0.601, 0.7662], ["Al", 0.4744, 0.6565, 0.6661], ["Al", 0.5609, 0.3768, 0.7993], ["Al", 0.2634, 0.7671, 0.6708], ["Sc", 0.7647, 0.2399, 0.7919], ["O", 0.9707, 0.2776, 0.9027], ["O", 0.5078, 0.7865, 0.7671], ["O", 0.8561, 0.1781, 0.9581], ["Al", 0.4409, 0.0749, 0.7766], ["N", 0.4624, 0.6149, 0.8603], ["O", 0.9216, 0.0259, 0.8392], ["O", 0.833, 0.1373, 0.6525], ["O", 0.8909, 0.4863, 0.8535], ["Al", 0.9772, 0.5207, 0.769], ["O", 0.161, 0.8232, 0.6513], ["O", 0.5634, 0.1925, 0.7042], ["N", 0.2922, 0.8449, 0.8641], ["O", 0.3696, 0.1993, 0.6537], ["O", 0.1792, 0.3546, 0.9606], ["Al", 0.0241, 0.8085, 0.7957], ["Al", 0.5737, 0.742, 0.8882], ["Al", 0.8459, 0.5794, 0.8773], ["O", 0.3547, 0.8946, 0.6972], ["O", 0.1536, 0.6385, 0.6961], ["Al", 0.493, 0.0189, 0.7217], ["O", 0.1652, 0.2636, 0.8144], ["Sc", 0.1891, 0.7846, 0.727], ["N", 0.0059, 0.4898, 0.955], ["O", 0.2202, 0.5454, 0.908], ["O", 0.8366, 0.2301, 0.8389], ["O", 0.4923, 0.0047, 0.9624], ["Sc", 0.4865, 0.8284, 0.9485], ["O", 0.8665, 0.6815, 0.6529], ["O", 0.8802, 0.9977, 0.9099], ["O", 0.6654, 0.8442, 0.9619], ["O", 0.3416, 0.6882, 0.6504], ["O", 0.817, 0.6614, 0.957], ["N", 0.4955, 0.9792, 0.8028], ["Sc", 0.1846, 0.4225, 0.7892], ["Sc", 0.8379, 0.0848, 0.8736], ["Sc", 0.3299, 0.1813, 0.8881], ["O", 0.6734, 0.3241, 0.814], ["Sc", 0.0036, 0.1609, 0.9337], ["O", 0.132, 0.442, 0.8562], ["Al", 0.8813, 0.6616, 0.7237], ["O", 0.9656, 0.4891, 0.6529], ["N", 0.8467, 0.3531, 0.7519], ["Al", 0.2977, 0.2242, 0.8202], ["Sc", 0.8261, 0.3132, 0.9287], ["O", 0.9969, 0.4338, 0.8009], ["N", 0.2205, 0.2759, 0.908], ["Sc", 0.393, 0.3418, 0.7478], ["O", 0.6959, 0.8847, 0.8684], ["Al", 0.3377, 0.3316, 0.6698], ["Al", 0.6742, 0.3126, 0.736], ["Sc", 0.2928, 0.6503, 0.8625], ["Sc", 0.7, 0.283, 0.86], ["N", 0.3158, 0.1594, 0.9585], ["Al", 0.0071, 0.4775, 0.69], ["O", 0.5931, 0.1472, 0.755], ["O", 0.0102, 0.9972, 0.9587], ["Sc", 0.6394, 0.4906, 0.9287], ["O", 0.7154, 0.6056, 0.8607], ["N", 0.3884, 0.2031, 0.7877], ["O", 0.5258, 0.0475, 0.6513], ["O", 0.3036, 0.628, 0.8136], ["N", 0.9213, 0.6545, 0.7671], ["O", 0.5007, 0.1381, 0.8576], ["Al", 0.5268, 0.2021, 0.6666], ["Sc", 0.3212, 0.7737, 0.7847], ["Sc", 0.981, 0.6499, 0.9361], ["Sc", 0.952, 0.9235, 0.7356], ["Sc", 0.5965, 0.7783, 0.7298], ["O", 0.3527, 0.941, 0.7495]]}, "structure_after_r2scan": {"lattice_angstrom": [[9.567, 5.524, 0.0], [-9.567, 5.524, 0.0], [0.0, 0.0, 45.823]], "sites_fractional": [["Ga", 0.9999, 0.4988, 0.6128], ["Ga", 0.1682, 0.8346, 0.6111], ["Ga", 0.005, 0.0008, 0.6155], ["Ga", 0.1724, 0.3334, 0.6133], ["Ga", 0.3356, 0.6707, 0.6098], ["Ga", 0.3356, 0.1695, 0.613], ["Ga", 0.5012, 0.4984, 0.6122], ["Ga", 0.6688, 0.8347, 0.6119], ["Ga", 0.506, 0.0093, 0.611], ["Ga", 0.67, 0.3399, 0.6122], ["Ga", 0.8405, 0.6735, 0.6119], ["Ga", 0.8361, 0.1658, 0.6125], ["N", 0.1662, 0.6657, 0.5983], ["N", 0.3358, 0.003, 0.5988], ["N", 0.1699, 0.1675, 0.5985], ["N", 0.3354, 0.5026, 0.5982], ["N", 0.5034, 0.8396, 0.5978], ["N", 0.4997, 0.3347, 0.5974], ["N", 0.6687, 0.6669, 0.5994], ["N", 0.8362, 0.9989, 0.5986], ["N", 0.6741, 0.1732, 0.5977], ["N", 0.8387, 0.5058, 0.5978], ["N", 0.0043, 0.8367, 0.5977], ["N", 0.0045, 0.3339, 0.5997], ["Ga", 0.1657, 0.6662, 0.5555], ["Ga", 0.3336, 0.0011, 0.5557], ["Ga", 0.1668, 0.1661, 0.5563], ["Ga", 0.3331, 0.4993, 0.5556], ["Ga", 0.501, 0.8348, 0.5553], ["Ga", 0.4996, 0.3332, 0.5555], ["Ga", 0.6669, 0.6664, 0.556], ["Ga", 0.8344, 0.9999, 0.5561], ["Ga", 0.6683, 0.1681, 0.5555], ["Ga", 0.8339, 0.5008, 0.5557], ["Ga", 0.0002, 0.8344, 0.5556], ["Ga", 0.0008, 0.3333, 0.5563], ["N", 0.0, 0.5, 0.5417], ["N", 0.1667, 0.8333, 0.5417], ["N", 0.0, 0.0, 0.5417], ["N", 0.1667, 0.3333, 0.5417], ["N", 0.3333, 0.6667, 0.5417], ["N", 0.3333, 0.1667, 0.5417], ["N", 0.5, 0.5, 0.5417], ["N", 0.6667, 0.8333, 0.5417], ["N", 0.5, 0.0, 0.5417], ["N", 0.6667, 0.3333, 0.5417], ["N", 0.8333, 0.6667, 0.5417], ["N", 0.8333, 0.1667, 0.5417], ["Ga", 0.0, 0.5, 0.4989], ["Ga", 0.1667, 0.8333, 0.4989], ["Ga", 0.0, 0.0, 0.4989], ["Ga", 0.1667, 0.3333, 0.4989], ["Ga", 0.3333, 0.6667, 0.4989], ["Ga", 0.3333, 0.1667, 0.4989], ["Ga", 0.5, 0.5, 0.4989], ["Ga", 0.6667, 0.8333, 0.4989], ["Ga", 0.5, 0.0, 0.4989], ["Ga", 0.6667, 0.3333, 0.4989], ["Ga", 0.8333, 0.6667, 0.4989], ["Ga", 0.8333, 0.1667, 0.4989], ["N", 0.1667, 0.6667, 0.485], ["N", 0.3333, 1.0, 0.485], ["N", 0.1667, 0.1667, 0.485], ["N", 0.3333, 0.5, 0.485], ["N", 0.5, 0.8333, 0.485], ["N", 0.5, 0.3333, 0.485], ["N", 0.6667, 0.6667, 0.485], ["N", 0.8333, 1.0, 0.485], ["N", 0.6667, 0.1667, 0.485], ["N", 0.8333, 0.5, 0.485], ["N", 0.0, 0.8333, 0.485], ["N", 1.0, 0.3333, 0.485], ["Ga", 0.1667, 0.6667, 0.4423], ["Ga", 0.3333, 1.0, 0.4423], ["Ga", 0.1667, 0.1667, 0.4423], ["Ga", 0.3333, 0.5, 0.4423], ["Ga", 0.5, 0.8333, 0.4423], ["Ga", 0.5, 0.3333, 0.4423], ["Ga", 0.6667, 0.6667, 0.4423], ["Ga", 0.8333, 1.0, 0.4423], ["Ga", 0.6667, 0.1667, 0.4423], ["Ga", 0.8333, 0.5, 0.4423], ["Ga", 0.0, 0.8333, 0.4423], ["Ga", 1.0, 0.3333, 0.4423], ["N", 0.0, 0.5, 0.4283], ["N", 0.1667, 0.8333, 0.4283], ["N", 0.0, 0.0, 0.4283], ["N", 0.1667, 0.3333, 0.4283], ["N", 0.3333, 0.6667, 0.4283], ["N", 0.3333, 0.1667, 0.4283], ["N", 0.5, 0.5, 0.4283], ["N", 0.6667, 0.8333, 0.4283], ["N", 0.5, 0.0, 0.4283], ["N", 0.6667, 0.3333, 0.4283], ["N", 0.8333, 0.6667, 0.4283], ["N", 0.8333, 0.1667, 0.4283], ["Ga", 0.0, 0.5, 0.3856], ["Ga", 0.1667, 0.8333, 0.3856], ["Ga", 0.0, 0.0, 0.3856], ["Ga", 0.1667, 0.3333, 0.3856], ["Ga", 0.3333, 0.6667, 0.3856], ["Ga", 0.3333, 0.1667, 0.3856], ["Ga", 0.5, 0.5, 0.3856], ["Ga", 0.6667, 0.8333, 0.3856], ["Ga", 0.5, 0.0, 0.3856], ["Ga", 0.6667, 0.3333, 0.3856], ["Ga", 0.8333, 0.6667, 0.3856], ["Ga", 0.8333, 0.1667, 0.3856], ["N", 0.1667, 0.6667, 0.3716], ["N", 0.3333, 1.0, 0.3716], ["N", 0.1667, 0.1667, 0.3716], ["N", 0.3333, 0.5, 0.3716], ["N", 0.5, 0.8333, 0.3716], ["N", 0.5, 0.3333, 0.3716], ["N", 0.6667, 0.6667, 0.3716], ["N", 0.8333, 1.0, 0.3716], ["N", 0.6667, 0.1667, 0.3716], ["N", 0.8333, 0.5, 0.3716], ["N", 0.0, 0.8333, 0.3716], ["N", 1.0, 0.3333, 0.3716], ["H", 0.3333, 1.0, 0.3494], ["H", 0.1667, 0.1667, 0.3494], ["H", 0.3333, 0.5, 0.3494], ["H", 0.5, 0.8333, 0.3494], ["H", 0.6667, 0.6667, 0.3494], ["H", 0.6667, 0.1667, 0.3494], ["H", 0.8333, 0.5, 0.3494], ["H", 0.0, 0.8333, 0.3494], ["H", 1.0, 0.3333, 0.3494], ["Ga", 0.9974, 0.4961, 0.9967], ["Ga", 0.1624, 0.8276, 0.9968], ["Ga", 0.9999, 0.9972, 0.0004], ["Ga", 0.1634, 0.3342, 0.0022], ["Ga", 0.3267, 0.6612, 0.0038], ["Ga", 0.327, 0.164, 0.0003], ["Ga", 0.495, 0.4939, 0.9987], ["Ga", 0.6678, 0.833, 0.0023], ["Ga", 0.4968, 0.0012, 0.0034], ["Ga", 0.6628, 0.3294, 0.9991], ["Ga", 0.831, 0.6648, 0.9988], ["Ga", 0.8342, 0.1661, 0.9982], ["N", 0.1604, 0.663, 0.0143], ["N", 0.3271, 0.9969, 0.0145], ["N", 0.1625, 0.1663, 0.0144], ["N", 0.3335, 0.4971, 0.0151], ["N", 0.4978, 0.8319, 0.0143], ["N", 0.4977, 0.3301, 0.014], ["N", 0.6623, 0.6614, 0.0131], ["N", 0.8347, 0.0007, 0.014], ["N", 0.6687, 0.1667, 0.0139], ["N", 0.8303, 0.4971, 0.0121], ["N", 0.9956, 0.8296, 0.0138], ["N", 0.9969, 0.3326, 0.0142], ["Ga", 0.1642, 0.6664, 0.0564], ["Ga", 0.3311, 0.999, 0.0566], ["Ga", 0.1662, 0.1665, 0.0569], ["Ga", 0.334, 0.4991, 0.0573], ["Ga", 0.4998, 0.8333, 0.0573], ["Ga", 0.5, 0.3329, 0.0563], ["Ga", 0.6663, 0.665, 0.0562], ["Ga", 0.8347, 0.0014, 0.0565], ["Ga", 0.6682, 0.1678, 0.0565], ["Ga", 0.8335, 0.4997, 0.0555], ["Ga", 0.9997, 0.8326, 0.0561], ["Ga", 0.9992, 0.3339, 0.0564], ["N", 0.0, 0.5, 0.0706], ["N", 0.1667, 0.8333, 0.0706], ["N", 0.0, 0.0, 0.0706], ["N", 0.1667, 0.3333, 0.0706], ["N", 0.3333, 0.6667, 0.0706], ["N", 0.3333, 0.1667, 0.0706], ["N", 0.5, 0.5, 0.0706], ["N", 0.6667, 0.8333, 0.0706], ["N", 0.5, 0.0, 0.0706], ["N", 0.6667, 0.3333, 0.0706], ["N", 0.8333, 0.6667, 0.0706], ["N", 0.8333, 0.1667, 0.0706], ["Ga", 0.0, 0.5, 0.1134], ["Ga", 0.1667, 0.8333, 0.1134], ["Ga", 0.0, 0.0, 0.1134], ["Ga", 0.1667, 0.3333, 0.1134], ["Ga", 0.3333, 0.6667, 0.1134], ["Ga", 0.3333, 0.1667, 0.1134], ["Ga", 0.5, 0.5, 0.1134], ["Ga", 0.6667, 0.8333, 0.1134], ["Ga", 0.5, 0.0, 0.1134], ["Ga", 0.6667, 0.3333, 0.1134], ["Ga", 0.8333, 0.6667, 0.1134], ["Ga", 0.8333, 0.1667, 0.1134], ["N", 0.1667, 0.6667, 0.1273], ["N", 0.3333, 1.0, 0.1273], ["N", 0.1667, 0.1667, 0.1273], ["N", 0.3333, 0.5, 0.1273], ["N", 0.5, 0.8333, 0.1273], ["N", 0.5, 0.3333, 0.1273], ["N", 0.6667, 0.6667, 0.1273], ["N", 0.8333, 1.0, 0.1273], ["N", 0.6667, 0.1667, 0.1273], ["N", 0.8333, 0.5, 0.1273], ["N", 0.0, 0.8333, 0.1273], ["N", 1.0, 0.3333, 0.1273], ["Ga", 0.1667, 0.6667, 0.17], ["Ga", 0.3333, 1.0, 0.17], ["Ga", 0.1667, 0.1667, 0.17], ["Ga", 0.3333, 0.5, 0.17], ["Ga", 0.5, 0.8333, 0.17], ["Ga", 0.5, 0.3333, 0.17], ["Ga", 0.6667, 0.6667, 0.17], ["Ga", 0.8333, 1.0, 0.17], ["Ga", 0.6667, 0.1667, 0.17], ["Ga", 0.8333, 0.5, 0.17], ["Ga", 0.0, 0.8333, 0.17], ["Ga", 1.0, 0.3333, 0.17], ["N", 0.0, 0.5, 0.184], ["N", 0.1667, 0.8333, 0.184], ["N", 0.0, 0.0, 0.184], ["N", 0.1667, 0.3333, 0.184], ["N", 0.3333, 0.6667, 0.184], ["N", 0.3333, 0.1667, 0.184], ["N", 0.5, 0.5, 0.184], ["N", 0.6667, 0.8333, 0.184], ["N", 0.5, 0.0, 0.184], ["N", 0.6667, 0.3333, 0.184], ["N", 0.8333, 0.6667, 0.184], ["N", 0.8333, 0.1667, 0.184], ["Ga", 0.0, 0.5, 0.2267], ["Ga", 0.1667, 0.8333, 0.2267], ["Ga", 0.0, 0.0, 0.2267], ["Ga", 0.1667, 0.3333, 0.2267], ["Ga", 0.3333, 0.6667, 0.2267], ["Ga", 0.3333, 0.1667, 0.2267], ["Ga", 0.5, 0.5, 0.2267], ["Ga", 0.6667, 0.8333, 0.2267], ["Ga", 0.5, 0.0, 0.2267], ["Ga", 0.6667, 0.3333, 0.2267], ["Ga", 0.8333, 0.6667, 0.2267], ["Ga", 0.8333, 0.1667, 0.2267], ["N", 0.1667, 0.6667, 0.2407], ["N", 0.3333, 1.0, 0.2407], ["N", 0.1667, 0.1667, 0.2407], ["N", 0.3333, 0.5, 0.2407], ["N", 0.5, 0.8333, 0.2407], ["N", 0.5, 0.3333, 0.2407], ["N", 0.6667, 0.6667, 0.2407], ["N", 0.8333, 1.0, 0.2407], ["N", 0.6667, 0.1667, 0.2407], ["N", 0.8333, 0.5, 0.2407], ["N", 0.0, 0.8333, 0.2407], ["N", 1.0, 0.3333, 0.2407], ["H", 0.3333, 1.0, 0.2629], ["H", 0.1667, 0.1667, 0.2629], ["H", 0.3333, 0.5, 0.2629], ["H", 0.5, 0.8333, 0.2629], ["H", 0.6667, 0.6667, 0.2629], ["H", 0.6667, 0.1667, 0.2629], ["H", 0.8333, 0.5, 0.2629], ["H", 0.0, 0.8333, 0.2629], ["H", 1.0, 0.3333, 0.2629], ["O", 0.3361, 0.3114, 0.7073], ["O", 0.3782, 0.4704, 0.7762], ["O", 0.4742, 0.6616, 0.7032], ["O", 0.3267, 0.6537, 0.9633], ["Al", 0.4756, 0.1467, 0.9487], ["O", 0.9722, 0.7955, 0.8326], ["O", 0.1637, 0.628, 0.7586], ["O", 0.4407, 0.1067, 0.9127], ["N", 0.6112, 0.4183, 0.7538], ["O", 0.4559, 0.3812, 0.833], ["O", 0.7022, 0.1464, 0.8917], ["Sc", 0.4898, 0.6125, 0.8117], ["Al", 0.6243, 0.9249, 0.7919], ["O", 0.6523, 0.6804, 0.914], ["Al", 0.9801, 0.4065, 0.8391], ["N", 0.7659, 0.7314, 0.7363], ["Al", 0.1499, 0.379, 0.8914], ["Sc", 0.6598, 0.9959, 0.6714], ["O", 0.9752, 0.7282, 0.895], ["Al", 0.3137, 0.3232, 0.9435], ["O", 0.6497, 0.5706, 0.8008], ["Al", 0.8205, 0.5081, 0.664], ["Sc", 0.9137, 0.2108, 0.7371], ["O", 0.4879, 0.8205, 0.9065], ["Al", 0.1644, 0.987, 0.9432], ["O", 0.864, 0.5158, 0.7022], ["O", 0.2443, 0.089, 0.8473], ["O", 0.9949, 0.3197, 0.7002], ["N", 0.792, 0.4601, 0.9097], ["O", 0.2044, 0.8548, 0.7994], ["O", 0.0091, 0.9485, 0.7796], ["O", 0.4668, 0.5016, 0.6529], ["O", 0.5027, 0.3829, 0.8952], ["O", 0.064, 0.2552, 0.7644], ["N", 0.1411, 0.8226, 0.9566], ["N", 0.0386, 0.8224, 0.7097], ["O", 0.6586, 0.8092, 0.8113], ["Al", 0.1794, 0.5169, 0.9453], ["Sc", 0.491, 0.9964, 0.8879], ["Sc", 0.7922, 0.8084, 0.8405], ["Sc", 0.9836, 0.0978, 0.8], ["Sc", 0.0083, 0.1561, 0.6754], ["N", 0.0166, 0.9927, 0.6557], ["O", 0.6331, 0.9768, 0.7143], ["Al", 0.5312, 0.4913, 0.8648], ["N", 0.666, 0.3614, 0.652], ["O", 0.1655, 0.9992, 0.9048], ["O", 0.6284, 0.816, 0.6525], ["O", 0.1857, 0.3127, 0.6535], ["Sc", 0.809, 0.8338, 0.9363], ["Sc", 0.1148, 0.8747, 0.8691], ["O", 0.4745, 0.4594, 0.9583], ["O", 0.6368, 0.3015, 0.9579], ["O", 0.9236, 0.0539, 0.714], ["O", 0.7919, 0.0669, 0.7803], ["Sc", 0.356, 0.9863, 0.8317], ["Al", 0.0251, 0.8431, 0.6692], ["Al", 0.7293, 0.6009, 0.7667], ["Al", 0.4805, 0.6589, 0.6665], ["Al", 0.5646, 0.3768, 0.7996], ["Al", 0.268, 0.7654, 0.6716], ["Sc", 0.7697, 0.2402, 0.7924], ["O", 0.9713, 0.2779, 0.9029], ["O", 0.5105, 0.7917, 0.7663], ["O", 0.8558, 0.1775, 0.9583], ["Al", 0.4452, 0.0751, 0.7772], ["N", 0.4633, 0.6127, 0.8609], ["O", 0.9225, 0.0211, 0.8395], ["O", 0.836, 0.1345, 0.6527], ["O", 0.8937, 0.4835, 0.8542], ["Al", 0.9823, 0.5207, 0.7692], ["O", 0.1661, 0.822, 0.6519], ["O", 0.5664, 0.1921, 0.7048], ["N", 0.2924, 0.8433, 0.8643], ["O", 0.3737, 0.2011, 0.6539], ["O", 0.1804, 0.3557, 0.9607], ["Al", 0.0274, 0.8078, 0.7958], ["Al", 0.5743, 0.7414, 0.8885], ["Al", 0.8472, 0.5768, 0.8775], ["O", 0.3635, 0.8914, 0.6979], ["O", 0.1578, 0.6365, 0.6966], ["Al", 0.4985, 0.0195, 0.7227], ["O", 0.1677, 0.262, 0.8148], ["Sc", 0.1944, 0.7838, 0.7277], ["N", 0.0058, 0.4896, 0.9551], ["O", 0.2192, 0.5452, 0.908], ["O", 0.84, 0.2288, 0.8385], ["O", 0.4924, 0.0043, 0.9625], ["Sc", 0.488, 0.8286, 0.9485], ["O", 0.8716, 0.6814, 0.6531], ["O", 0.8818, 0.9977, 0.9101], ["O", 0.6668, 0.8447, 0.962], ["O", 0.3459, 0.6879, 0.6508], ["O", 0.8176, 0.6607, 0.9572], ["N", 0.4974, 0.9773, 0.8034], ["Sc", 0.1877, 0.4206, 0.7894], ["Sc", 0.8395, 0.082, 0.8736], ["Sc", 0.329, 0.1796, 0.8884], ["O", 0.6752, 0.3214, 0.8142], ["Sc", 0.0051, 0.1613, 0.9338], ["O", 0.1342, 0.4395, 0.8562], ["Al", 0.8873, 0.6623, 0.7245], ["O", 0.969, 0.4883, 0.6532], ["N", 0.851, 0.3537, 0.7519], ["Al", 0.3011, 0.2242, 0.8204], ["Sc", 0.8268, 0.3119, 0.9286], ["O", 0.0009, 0.4345, 0.8012], ["N", 0.2191, 0.2751, 0.9084], ["Sc", 0.3985, 0.3417, 0.7482], ["O", 0.6974, 0.8821, 0.8686], ["Al", 0.3424, 0.3336, 0.6701], ["Al", 0.6771, 0.3121, 0.7367], ["Sc", 0.2935, 0.6484, 0.8621], ["Sc", 0.7013, 0.2799, 0.8597], ["N", 0.3167, 0.1598, 0.9584], ["Al", 0.0099, 0.4762, 0.6906], ["O", 0.5977, 0.1473, 0.7557], ["O", 0.0112, 0.9981, 0.9589], ["Sc", 0.6402, 0.491, 0.9289], ["O", 0.7157, 0.6016, 0.8614], ["N", 0.3919, 0.2023, 0.7883], ["O", 0.5291, 0.0488, 0.6514], ["O", 0.3073, 0.6254, 0.8139], ["N", 0.9262, 0.654, 0.7672], ["O", 0.5019, 0.1361, 0.8576], ["Al", 0.5299, 0.2027, 0.6673], ["Sc", 0.325, 0.7726, 0.7854], ["Sc", 0.983, 0.6505, 0.9359], ["Sc", 0.9574, 0.9235, 0.7362], ["Sc", 0.606, 0.7833, 0.7303], ["O", 0.3563, 0.9443, 0.7497]]}, "definitions": "The barrier for holes is the channel's valence edge less the insulator's, and that for electrons is the insulator's conduction edge less the channel's. By our own rule, the glass's valence edge passes over one filled level for every 20 anions, which in oxides usually puts it 0.2 to 0.7 eV under the highest, and with nitrogen can put it further. Its conduction edge passes over up to as many empty levels that are spread over fewer than ten atoms.", "run_times": ["r²SCAN and HSE06 on the channel's crystal (4 atoms): 11 s on 16 vCPUs (Intel Xeon).", "melt, quench and vibrations of the glass with PET-MAD, 6 runs (118 atoms): 1,931 to 2,620 s each on 4 vCPUs (AMD EPYC).", "r²SCAN relaxation of the glass in the DFT code, 6 runs (118 atoms): 122 to 388 s each on 16 vCPUs (AMD EPYC).", "levels of the glass in the DFT code, once with HSE06 and twice with dielectric-dependent PBE0, 6 runs (118 atoms): 204 to 395 s each on 16 vCPUs (AMD EPYC, Intel Xeon).", "melt and quench of the insulator on the channel with PET-MAD, 10 runs (299 atoms): 754 to 1,615 s each on 16 vCPUs (AMD EPYC, Intel Xeon).", "r²SCAN relaxation of the stack in the DFT code, 10 runs (389 atoms): 342 to 970 s each on 16 vCPUs (Intel Xeon)."]}